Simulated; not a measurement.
{"formula": "La6HfO12", "space_group": "R-3", "property": "phonon spectrum", "method": {"name": "harmonic phonons by finite displacements in r²SCAN", "program": "Our DFT code for the forces and phonopy 4.13 for the interpolation, with our own scripts for the force constants and sums", "known_error": "In our tests of r²SCAN, 11 of 136 crystals with a measured structure had an imaginary mode, and in 7 crystals whose lowest mode was at 20i to 73i cm⁻¹, VASP's lay within 9 cm⁻¹ of it."}, "notes": ["The force constants are from frozen waves at 4 distinct wavevectors, on a superlattice that is at least 13 Å across.", "The electrons are smeared by 0.15 eV, which weakens any anomaly that comes from the Fermi surface.", "The zone's boundary is listed only where a wave doubles the cell.", "The k-points can move a metal's low modes far: in our tests a denser mesh raised one by half in one metal, and made a large imaginary one real in another.", "The spectrum is that of this magnetic state, and weak moments that the real metal lacks could hide an instability.", "The dispersion's lines are in the reciprocal axes of the conventional cell, and run from Γ up to the wave that doubles the primitive cell. A point with * is interpolated, which is least sure for the lowest branches, and can make a real mode imaginary.", "A negative frequency is an imaginary one.", "Wavevectors q are in the reciprocal axes of the conventional cell. After ≡ comes the shortest equivalent one.", "The values leave out spin–orbit coupling.", "The remaining notes are on the crystal's structure and ground state.", "Without a U, r²SCAN can turn an insulating oxide or halide with moments into a metal.", "r²SCAN can give a metal moments that are too large, or that the real one lacks, and can choose the wrong order."], "caution": "Some of these results are doubtful; see the notes after them.", "values": {"has_imaginary_modes": true, "most_imaginary_frequency_cm-1": -66, "most_imaginary_at": "Γ", "highest_frequency_cm-1": 616, "optical_frequencies_at_gamma_cm-1": [-66, -66, 89, 99, 99, 100, 103, 103, 112, 114, 114, 128, 133, 150, 150, 157, 160, 160, 207, 207, 211, 211, 228, 233, 248, 248, 252, 252, 254, 270, 272, 272, 276, 276, 298, 301, 301, 301, 325, 334, 338, 352, 352, 360, 385, 385, 406, 406, 432, 474, 474, 492, 492, 616], "frequencies_at_zone_boundary_cm-1": {"q = (1/2, 0, 1/2)": [-54, -43, 32, 70, 72, 78, 88, 91, 100, 102, 106, 108, 115, 117, 125, 128, 145, 152, 153, 160, 163, 207, 211, 220, 224, 228, 237, 241, 242, 246, 255, 255, 256, 267, 270, 277, 281, 286, 286, 303, 318, 320, 325, 334, 335, 346, 370, 383, 396, 399, 414, 421, 477, 481, 489, 491, 614], "q = (0, 1/2, 1)": [-44, -36, 36, 74, 75, 80, 83, 92, 101, 106, 108, 115, 119, 122, 129, 129, 139, 142, 147, 152, 161, 207, 213, 217, 219, 227, 228, 236, 239, 247, 248, 255, 257, 263, 271, 278, 280, 288, 288, 303, 315, 315, 335, 338, 345, 352, 366, 367, 404, 406, 416, 423, 473, 480, 490, 492, 608], "q = (0, 0, 3/2) ≡ (0, 1, 1/2)": [-20, -20, 77, 80, 80, 88, 96, 96, 97, 97, 103, 106, 108, 108, 133, 133, 136, 137, 144, 144, 176, 201, 201, 208, 221, 221, 238, 238, 238, 238, 240, 247, 265, 265, 265, 277, 277, 279, 300, 300, 303, 324, 346, 346, 363, 365, 382, 382, 397, 397, 410, 433, 473, 473, 487, 487, 600]}, "dispersion_cm-1": {"(ζ, 0, 0)": {"ζ = 0": [-66, -66, 0, 0, 0, 89, 99, 99, 100, 103, 103, 112, 114, 114, 128, 133, 150, 150, 157, 160, 160, 207, 207, 211, 211, 228, 233, 248, 248, 252, 252, 254, 270, 272, 272, 276, 276, 298, 301, 301, 301, 325, 334, 338, 352, 352, 360, 385, 385, 406, 406, 432, 474, 474, 492, 492, 616], "ζ = 3/4*": [-35, -29, 38, 71, 72, 82, 89, 92, 100, 103, 108, 110, 117, 119, 129, 132, 139, 142, 150, 156, 159, 206, 209, 216, 222, 227, 233, 237, 240, 246, 247, 253, 258, 261, 267, 277, 279, 285, 293, 303, 305, 324, 333, 345, 350, 355, 365, 370, 390, 411, 418, 421, 473, 479, 486, 495, 608], "ζ = 3/2": [-44, -36, 36, 74, 75, 80, 83, 92, 101, 106, 108, 115, 119, 122, 129, 129, 139, 142, 147, 152, 161, 207, 213, 217, 219, 227, 228, 236, 239, 247, 248, 255, 257, 263, 271, 278, 280, 288, 288, 303, 315, 315, 335, 338, 345, 352, 366, 367, 404, 406, 416, 423, 473, 480, 490, 492, 608]}, "(ζ, ζ, 0)": {"ζ = 0": [-66, -66, 0, 0, 0, 89, 99, 99, 100, 103, 103, 112, 114, 114, 128, 133, 150, 150, 157, 160, 160, 207, 207, 211, 211, 228, 233, 248, 248, 252, 252, 254, 270, 272, 272, 276, 276, 298, 301, 301, 301, 325, 334, 338, 352, 352, 360, 385, 385, 406, 406, 432, 474, 474, 492, 492, 616], "ζ = 1/12*": [-66, -64, 16, 25, 35, 83, 94, 98, 102, 105, 106, 109, 114, 116, 127, 132, 149, 150, 157, 160, 160, 207, 207, 211, 213, 229, 233, 245, 247, 252, 253, 255, 267, 270, 271, 275, 277, 296, 300, 303, 305, 325, 333, 336, 349, 353, 355, 384, 389, 406, 408, 432, 473, 474, 492, 493, 615], "ζ = 1/3*": [-58, -14, 34, 66, 69, 84, 88, 93, 100, 101, 109, 111, 116, 120, 121, 131, 139, 145, 153, 157, 160, 208, 211, 218, 224, 226, 235, 238, 239, 246, 252, 256, 259, 263, 269, 275, 282, 286, 290, 309, 315, 322, 328, 335, 345, 347, 362, 373, 394, 410, 421, 424, 471, 484, 486, 493, 610], "ζ = 1/2": [-44, -36, 36, 74, 75, 80, 83, 92, 101, 106, 108, 115, 119, 122, 129, 129, 139, 142, 147, 152, 161, 207, 213, 217, 219, 227, 228, 236, 239, 247, 248, 255, 257, 263, 271, 278, 280, 288, 288, 303, 315, 315, 335, 338, 345, 352, 366, 367, 404, 406, 416, 423, 473, 480, 490, 492, 608]}, "(0, 0, ζ)": {"ζ = 0": [-66, -66, 0, 0, 0, 89, 99, 99, 100, 103, 103, 112, 114, 114, 128, 133, 150, 150, 157, 160, 160, 207, 207, 211, 211, 228, 233, 248, 248, 252, 252, 254, 270, 272, 272, 276, 276, 298, 301, 301, 301, 325, 334, 338, 352, 352, 360, 385, 385, 406, 406, 432, 474, 474, 492, 492, 616], "ζ = 1/8*": [-66, -66, 16, 16, 24, 87, 98, 98, 99, 104, 104, 111, 114, 114, 129, 133, 149, 149, 157, 160, 160, 206, 206, 213, 213, 228, 232, 248, 248, 251, 251, 255, 270, 270, 270, 276, 276, 291, 301, 301, 308, 325, 333, 340, 351, 351, 359, 383, 383, 408, 408, 431, 474, 474, 492, 492, 616], "ζ = 3/4*": [-48, -48, 48, 64, 64, 84, 84, 89, 102, 102, 106, 115, 120, 120, 131, 139, 139, 140, 158, 158, 158, 210, 210, 218, 228, 228, 230, 230, 234, 248, 248, 257, 261, 264, 264, 279, 280, 280, 300, 300, 306, 324, 336, 336, 357, 363, 363, 367, 385, 398, 418, 418, 477, 477, 490, 490, 613], "ζ = 3/2": [-20, -20, 77, 80, 80, 88, 96, 96, 97, 97, 103, 106, 108, 108, 133, 133, 136, 137, 144, 144, 176, 201, 201, 208, 221, 221, 238, 238, 238, 238, 240, 247, 265, 265, 265, 277, 277, 279, 300, 300, 303, 324, 346, 346, 363, 365, 382, 382, 397, 397, 410, 433, 473, 473, 487, 487, 600]}}, "density_of_states": {"bin_width_cm-1": 40, "percent_of_modes": [1, 5, 14, 11, 2, 13, 14, 8, 9, 5, 5, 2, 5, 0, 0, 2], "percent_imaginary": 3.2}, "mean_frequency_cm-1": null, "zero_point_energy_meV_per_atom": null, "vibrational_entropy_J_per_K_mol_atoms": null, "isochoric_heat_capacity_J_per_K_mol_atoms": null}, "structure": {"cell": {"a": 10.412, "c": 9.898}, "sites": [["La", "18f", 0.0568, 0.2631, 0.657], ["Hf", "3a", 0, 0, 0], ["O", "18f", 0.0427, 0.2278, 0.4029], ["O", "18f", 0.0408, 0.1935, 0.8939]], "relaxed_in": "r²SCAN", "starting_structure": "a calculated one from the Alexandria database"}, "ground_state": {"method": "r²SCAN", "program": "our DFT code", "energy_above_hull_meV_per_atom": 96, "magnetic_order": "ferromagnetic"}, "notes_on_the_results": {"notes": ["The imaginary modes weren't calculated again with more k-points, although too few can make one where the bands are steep.", "There are imaginary modes at 4 of the 4 wavevectors that were calculated. The lowest calculated mode is 66i cm⁻¹ at Γ. It has 76% of its kinetic energy on La and 24% on O. O moves furthest. So in r²SCAN the crystal would distort at 0 K, but that functional can invent such a mode in a magnetic metal. In our test it gave a stable ferromagnet (hcp Co) a mode of about 250i cm⁻¹ in two codes, where PBEsol has a real one at 266 cm⁻¹.", "The sums over the modes don't count as values, since they need every mode to be real. With every imaginary mode, which is 3.2% of all, taken as a real one of the same size, the sums over the zone give a mean frequency of 244 cm⁻¹, a zero-point energy of 45.3 meV per atom, and at 298 K an entropy of 27.4 and a heat capacity of 21.8 J/(K·mol of atoms). The lowest gap in the spectrum runs from 176 to 201 cm⁻¹.", "It's calculated as a metal, without LO–TO splitting, so if the real crystal has a gap, the top of each band of modes may be too low.", "The forces are those of its calculated ferromagnetic order at 0 K.", "The remaining notes are on the crystal's structure and ground state.", "The ground state's Fermi level lies about 0.2 eV below a gap of about 4.5 eV, with 2 holes between them for every 19 atoms."]}, "run_times": {"this_property": ["Our DFT code, r²SCAN single point, 92 runs (spin-polarised): from 28 s (19 atoms, 144 k-points) to 3.3 min (38 atoms, 72 k-points) on 16 vCPUs (AMD EPYC), summing to 2.8 h.", "phonopy, phonon spectrum and thermal properties from given force constants (19 atoms): 2 s on 4 vCPUs (AMD EPYC).", "phonopy, phonon density of states from given force constants (19 atoms): 2 s on 4 vCPUs (AMD EPYC).", "phonopy, phonon dispersion from given force constants (19 atoms): 2 s on 4 vCPUs (AMD EPYC).", "Together these used 44 vCPU-hours."]}}